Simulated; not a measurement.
{"formula": "As2Te3", "space_group": "R-3m", "property": "point defect", "of": {"defect": "Te vacancy", "site": ["Te", "6c", 0, 0, 0.2188]}, "method": {"name": "HSE06 supercell at one k-point, with the atoms held where r²SCAN+rVV10 left them after a search in PBEsol, and corrected for its size", "program": "VASP 6.6.1, with our DFT code for the band gap and the permittivities, and pydefect 0.10.1 for the correction", "known_error": "Seven anion vacancies' levels were 0.5 eV from measured ones on average."}, "notes": ["The remaining notes are on the crystal's structure and ground state.", "A real form can lie above another if it is made at high pressure or temperature. DFT can also misrank two forms, as r²SCAN puts rutile above anatase, and hcp Co above bcc.", "The ground state's two gaps alone don't show whether spin–orbit coupling has inverted the bands."], "caution": "Some of these results are doubtful; see the notes after them.", "structure": {"cell": {"a": 4.048, "c": 29.965}, "sites": [["As", "6c", 0, 0, 0.3949], ["Te", "3a", 0, 0, 0], ["Te", "6c", 0, 0, 0.2188]], "relaxed_in": "r²SCAN+rVV10", "starting_structure": "a calculated one from the Materials Project"}, "values": {"host_band_gap_eV": 0.52, "stable_charges": [2, 0], "further_charges_may_be_stable": true, "transition_levels": [{"charges": "+2/0", "above_valence_band_eV": 0.34, "below_conduction_band_eV": 0.18}]}, "ground_state": {"method": "r²SCAN+rVV10", "program": "our DFT code", "energy_above_hull_meV_per_atom": 17, "magnetic_order": "none"}, "notes_on_the_results": {"notes": ["Charges from +2 to 0 were calculated, in a supercell of 50 atoms whose images lie 10.7 Å apart. There, at one mean-value k-point, away from Γ, VASP relaxed eight defect structures with PBEsol, and then, with r²SCAN+rVV10, the best at each charge that the defect held. A relaxation stops, often at its first step in the second functional, once it is predicted to gain under 4 meV more in the first or 8 meV in the second, and that gain is counted. One that runs out of steps may have up to 50 meV left. The size correction (after Kumagai and Oba) uses a static permittivity taken as 33 to over 200 by axis. In our DFT code's perturbation theory with r²SCAN a polar vibration is too near zero in frequency to fix the permittivity, and that vibration is taken as real and very soft. That functional gives this crystal a direct gap of only 0.35 eV, so the permittivity is a rough one, from a coarse k-mesh that avoids the points of high symmetry. Of two sites it is on the one that is lowest at a charge of +2, by 0.27 eV in PBEsol. Its other charges were started only there, and on another site its levels may differ.", "VASP then ran HSE06 on two of the defect's structures and on the perfect cell, with the atoms held. Those are the states that were stable in r²SCAN or might become so, and the hybrid hasn't tested any other charge. The valence-band top is the perfect cell's highest level, moved by r²SCAN's step from its k-point to the true top, and the gap of 0.5 eV is HSE06's by our DFT code. These values leave out spin–orbit coupling, which narrows the ground state's gap by 0.09 eV.", "As the Fermi level rises through the gap, the defect's charge goes from +2 to 0. (+2/0) lies 0.34 eV above the valence-band top and 0.18 eV below the conduction-band bottom. It takes more than one electron at once (negative U), and there the charge +1 lies 0.17 eV higher by a hydrogen-like estimate. No negative state was found to be stable in the gap.", "Counting from the valence-band top, the study from r²SCAN+rVV10's energies, in the same gap, has (+2/0) at 0.29 eV.", "At a charge of +2, its 3 nearest As (at first 2.83 Å away) move about 0.25 Å outwards. At a charge of 0, its 3 nearest As (at first 2.83 Å away) move by up to 0.2 Å outwards and 0.3 Å inwards.", "No run was made at a negative charge, since the search stops where PBEsol shows no level of the defect's own for more electrons, so such a state isn't ruled out.", "The remaining notes are on the crystal's structure and ground state.", "The crystal lies 17 meV per atom above another structure of this formula, a measured one (COD 9017478) in space group C2/m, whose strongest bonds, judged by their lengths, form chains.", "In r²SCAN+rVV10, a gap as narrow as this crystal's is often half the real one, or less."]}, "run_times": {"this_property": ["Our DFT code, r²SCAN single point, 2 runs (5 atoms): 6 s (100 k-points) and 7 s (338 k-points) on 4 vCPUs (AMD EPYC).", "Our DFT code, r²SCAN single point with band energies, 5 runs (5 atoms): from 5 s (144 k-points, bands at 4 k-points) to 11 s (200 k-points, bands at 106 k-points) on 4 vCPUs (AMD EPYC), summing to 39 s.", "Our DFT code, HSE06 single point with band energies (5 atoms, 121 k-points, bands at 6 k-points): 69 s on 16 vCPUs (AMD EPYC).", "Our DFT code, r²SCAN DFPT permittivity and Born charges with their ground state (5 atoms, 64 k-points): 4.0 min on 4 vCPUs (AMD EPYC).", "Our DFT code, r²SCAN DFPT Γ-point phonons with their ground state (5 atoms, 64 k-points): 5.3 min on 4 vCPUs (AMD EPYC).", "pydefect, finite-size charge corrections, 7 runs: 2 to 3 s each on 4 vCPUs (Intel Xeon), summing to 18 s.", "Its runs, timed or not, include those on the perfect crystal, and the semilocal search for the defect's structures."]}}